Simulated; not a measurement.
{"formula": "Mg3SeS2", "space_group": "Immm", "property": "infrared spectrum", "method": {"name": "r²SCAN, from the harmonic vibrations at Γ and the Born charges", "program": "dft", "known_error": "In our tests of r²SCAN on 200 measured infrared and Raman lines of 41 crystals, half of the frequencies were within 1.6% and nine in ten within 7%, soft ones worst, but no intensity was compared with a measurement."}, "notes": ["By symmetry, the optical modes are 2Ag + 2B2g + 2B3g, seen in Raman spectra alone; and 3B1u + 3B2u + 3B3u, seen in infrared spectra alone.", "The lines are at their harmonic, transverse frequencies. Stability away from Γ wasn't calculated. Intensities are areas, averaged over directions and for a mole of the formula as it's written. A relative one has the largest as 100, and is null where symmetry forbids the line. Brackets give the direction of the field that is absorbed. Only the main shares of the kinetic energy are given. A line with no motion named may still stretch bonds.", "The remaining notes are on the crystal's structure and ground state.", "The gap in r²SCAN is typically 20 to 30% too narrow, by our tests."], "caution": "Some of these results are doubtful; see the notes after them.", "structure": {"cell": {"a": 3.74, "b": 5.302, "c": 11.236}, "sites": [["Mg", "2a", 0, 0, 0], ["Mg", "4i", 0, 0, 0.3254], ["Se", "2d", 0.5, 0, 0.5], ["S", "4j", 0.5, 0, 0.1665]], "relaxed_in": "r²SCAN", "starting_structure": "a calculated one from the Alexandria database"}, "values": {"infrared_active_lines": 9, "strongest_line_cm-1": 230, "its_intensity_km_per_mol": 970, "total_intensity_km_per_mol": 3218, "highest_polar_longitudinal_frequency_cm-1": 384, "lines": [{"frequency_cm-1": 126, "symmetry": "B3u (∥ a)", "relative_intensity": 7, "raman_active": false, "kinetic_energy": "Se 48%, Mg 39%"}, {"frequency_cm-1": 140, "symmetry": "B2u (∥ b)", "relative_intensity": 11, "raman_active": false, "kinetic_energy": "Mg 59%, Se 36%"}, {"frequency_cm-1": 172, "symmetry": "B2g", "relative_intensity": null, "raman_active": true, "kinetic_energy": "S 54%, Mg 46%"}, {"frequency_cm-1": 175, "symmetry": "B3g", "relative_intensity": null, "raman_active": true, "kinetic_energy": "Mg 89%"}, {"frequency_cm-1": 180, "symmetry": "B1u (∥ c)", "relative_intensity": 34, "raman_active": false, "kinetic_energy": "Se 54%, Mg 43%", "motion": "stretches Mg–Se"}, {"frequency_cm-1": 181, "symmetry": "B3u (∥ a)", "relative_intensity": 3, "raman_active": false, "kinetic_energy": "Mg 67%, S 19%", "motion": "stretches Mg–S"}, {"frequency_cm-1": 211, "symmetry": "B2u (∥ b)", "relative_intensity": 87, "raman_active": false, "kinetic_energy": "S 63%, Mg 35%", "motion": "stretches Mg–S"}, {"frequency_cm-1": 230, "symmetry": "B3u (∥ a)", "relative_intensity": 100, "raman_active": false, "kinetic_energy": "Mg 60%, S 38%", "motion": "stretches Mg–S"}, {"frequency_cm-1": 230, "symmetry": "B2g", "relative_intensity": null, "raman_active": true, "kinetic_energy": "Mg 54%, S 46%", "motion": "stretches Mg–S"}, {"frequency_cm-1": 238, "symmetry": "B1u (∥ c)", "relative_intensity": 59, "raman_active": false, "kinetic_energy": "S 62%, Mg 29%", "motion": "stretches Mg–S"}, {"frequency_cm-1": 249, "symmetry": "Ag", "relative_intensity": null, "raman_active": true, "kinetic_energy": "Mg 56%, S 44%"}, {"frequency_cm-1": 254, "symmetry": "B3g", "relative_intensity": null, "raman_active": true, "kinetic_energy": "S 89%", "motion": "stretches Mg–S"}, {"frequency_cm-1": 263, "symmetry": "B1u (∥ c)", "relative_intensity": 19, "raman_active": false, "kinetic_energy": "Mg 94%"}, {"frequency_cm-1": 265, "symmetry": "B2u (∥ b)", "relative_intensity": 13, "raman_active": false, "kinetic_energy": "Mg 71%, Se 26%", "motion": "stretches Mg–Se"}, {"frequency_cm-1": 281, "symmetry": "Ag", "relative_intensity": null, "raman_active": true, "kinetic_energy": "S 56%, Mg 44%", "motion": "stretches Mg–S"}]}, "ground_state": {"method": "r²SCAN", "program": "dft", "energy_above_hull_meV_per_atom": 15, "magnetic_order": "none"}, "notes_on_the_results": {"notes": ["The second strongest line, at 211 cm⁻¹, is 87% as strong as the strongest, so a small error could make them change places.", "The Born charges, as means over directions and each element's atoms, are 2.34 for Mg, −2.21 for Se and −2.41 for S."]}, "run_times": {"this_property": ["r²SCAN DFPT Γ-point phonons, permittivity and Born charges with their ground state (6 atoms, 135 k-points, 135-point k-mesh for the density and further k-points of its own for the field's response): 13 s on 16 vCPUs (AMD EPYC)."]}}